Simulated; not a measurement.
{"formula": "CdP2O6", "space_group": "P2_12_12_1", "property": "relaxed structure and formation energy", "method": {"name": "r²SCAN", "program": "dft", "known_error": "On oxides and halides in our tests, it missed measured formation enthalpies by 0.07 eV per atom and volumes by 1% on average. Its competing phases and elements may have used any of our builds. Put on one zero, their energies agreed within 0.13 meV per atom in nine of ten, but about one magnetic run in fifty ended in another state."}, "notes": ["A learned potential took the relaxation's first steps, and DFT finished it. No distortion of lower symmetry was looked for, except any that an order of spins or orbitals brings, so the crystal may be unstable against one.", "The hull is built from a list of measured and predicted phases of these elements, in the same method. Most of those were relaxed by a learned potential and then loosely by DFT, which in a few left the potential's cell as it was.", "A label such as P1 counts that element's sites, in the structure's order.", "The formation energy is relative to hcp Cd, black P (measured enthalpies usually start from red P or else from white P, which lies higher) and O₂ molecules.", "The gap in r²SCAN is typically 20 to 30% too narrow, by our tests."], "structure": {"cell": {"a": 7.387, "b": 7.466, "c": 8.51}, "sites": [["Cd", "4a", 0.0223, 0.1425, 0.2072], ["P", "4a", 0.1186, 0.5591, 0.6612], ["P", "4a", 0.1554, 0.163, 0.5955], ["O", "4a", 0.0062, 0.5586, 0.8209], ["O", "4a", 0.0409, 0.6849, 0.5436], ["O", "4a", 0.0817, 0.3627, 0.5991], ["O", "4a", 0.1637, 0.1015, 0.4309], ["O", "4a", 0.1736, 0.8533, 0.1892], ["O", "4a", 0.1856, 0.4209, 0.205]], "relaxed_in": "r²SCAN", "before_relaxation": {"source": "a calculated one from the Materials Project", "space_group": "P2_12_12_1", "cell": {"a": 7.384, "b": 7.417, "c": 8.536}, "sites": [["Cd", "4a", 0.0228, 0.1416, 0.2066], ["P", "4a", 0.1179, 0.5599, 0.6609], ["P", "4a", 0.1556, 0.1622, 0.5952], ["O", "4a", 0.0039, 0.5588, 0.8183], ["O", "4a", 0.0418, 0.6869, 0.5438], ["O", "4a", 0.0831, 0.3629, 0.598], ["O", "4a", 0.1618, 0.0983, 0.4322], ["O", "4a", 0.1725, 0.8532, 0.187], ["O", "4a", 0.1872, 0.4197, 0.2063]]}}, "values": {"formation_energy_eV_per_atom": -2.157, "energy_above_hull_meV_per_atom": 19, "cohesive_energy_eV_per_atom": 4.92, "band_gap_eV": 4.57, "gap_is_direct": false, "least_direct_gap_eV": 4.59, "density_g_per_cm3": 3.83, "volume_Å3_per_atom": 13.04, "magnetic_order": "none", "dimensions_of_bonding": 3, "is_polar": false, "nearest_neighbours_Å": {"P–O": 1.48, "Cd–O": 2.19}, "neighbours": {"Cd": "6 O at 2.19 to 2.44 Å", "P1 and P2": "4 O at 1.48 to 1.59 Å", "O1 and O3": "2 P at 1.58 to 1.59 Å (140 to 145° apart)", "O2 and O4": "1 P at 1.48 to 1.49 Å and 1 Cd at 2.19 to 2.21 Å (P–O–Cd 130 to 140°)", "O5 and O6": "1 P at 1.50 Å and 2 Cd at 2.31 to 2.44 Å"}, "shortest_distances_of_other_pairs_Å": {"Cd–Cd": 3.82}, "lowest_mixture_of_other_formulas": [{"formula": "Cd2P6O17", "space_group": "P2_1/c", "share_of_atoms": 0.694, "formation_energy_eV_per_atom": -2.164, "structure_is_from": "the Materials Project"}, {"formula": "Cd2P2O7", "space_group": "P-1", "share_of_atoms": 0.306, "formation_energy_eV_per_atom": -2.128, "structure_is_from": "the Materials Project"}], "energy_above_that_mixture_meV_per_atom": -4}, "measured": ["Measured: density 3.88 g/cm³ (orthorhombic, X-ray diffraction).", "Measured on CdP2O6 (C2/c): volume 13.41 Å³/atom (296 K, diffraction)."], "notes_on_the_results": {"notes": ["Through its 6 O, Cd shares edges with 2 Cd, and corners with 6 P. Through its 4 O, each P shares corners with 3 Cd and 2 P (P–O–P 140 to 145°).", "The crystal lies 19 meV per atom above another structure of this formula, one from the Materials Project in space group Pbca. That structure has a formation energy of −2.176 eV per atom and 12.9 Å³ per atom, and is listed with 72 atoms in its primitive cell. On its own mesh of k-points, that structure's gap is 4.8 eV in r²SCAN. The Materials Project or the COD lists a sample in that space group.", "No moments survive from a start with parallel spins.", "The band gap is indirect, from a point near k = (0.43, 0, 0) to Γ. The least direct gap lies at Γ. Here k is in the reciprocal axes of the conventional cell."]}, "run_times": {"relaxation_and_ground_state": ["The learned potential PET-MAD, first guess at the structure, which DFT may not use (36 atoms): 24 s on 4 vCPUs (Intel Xeon).", "r²SCAN single point, 2 runs (36 atoms): 13 s (3×3×3 k-mesh, spin-polarised) and 18 s (96 k-points) on 16 vCPUs (AMD EPYC).", "r²SCAN relaxation (36 atoms, 3×3×3 k-mesh, 7 steps): 25 s on 16 vCPUs (Intel Xeon).", "r²SCAN single point with band energies, 3 runs (36 atoms, 3×3×3 k-mesh): from 8 s (bands at 8 k-points) to 18 s (bands at 54 k-points) on 16 vCPUs (AMD EPYC), summing to 40 s.", "Together these used 27 vCPU-minutes."]}}